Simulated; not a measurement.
{"series": "Core levels of the products of the adsorption of the chlorosilanes on amorphous HfO₂ with 6.7 OH per nm²", "what_changes": "the number of Cl", "about": "These values are gathered from the members' own records, and the series may have further members that aren't given here. A pair of members is compared in the methods that have both. The methods disagree on it if two put it in opposite orders, each by more than any stated margin, and it's otherwise too close to tell if one is within that margin. Signs are counted likewise. A percentage is null where the mean size is within the margin. Agreement between methods doesn't show that they're right.", "quantities": [{"quantity": "Si 2p3/2 binding energy from the clean face's vacuum level, in eV", "methods_and_checks": ["Plane-wave PAW DFT in VASP 6.6.1, as the difference of total energies with and without a core hole, corrected on a surface for the hole's periodic images. Each functional takes the same structure, which r²SCAN+rVV10 in our DFT code relaxed, mostly from a learned potential's proposal. Each element's binding energies are tied to one measured line, so the functionals' agreement on their size shows little, and it's their changes between members that test them. The runs have a frozen core, and on our test molecules r²SCAN's 2p shifts of Al, Si, P and S were on average 6 to 7% larger than all-electron PySCF's, by up to 0.6 eV, and some metals' were off by as large a share or more. A small shift whose initial- and final-state parts nearly cancel can be off by a larger one. A member with unlike atoms of an element gives the sort that its note names. Unless the quantity names an element, that atom can be of another element from one member to the next, as the one that binds comes first. Outside metals each face has its own zero, its vacuum level, so a change of binding energy between faces includes that of their potentials, and spectra wouldn't show it as it stands. Members can differ in their site and coverage, and their own records have the known errors."], "members": [{"member": "SiH3Cl", "note": "2p3/2 of Si in SiH3, bonded to 3 H, and to O of the surface; its sort is unchecked against measurements", "r²SCAN": 105.84, "HSE06": 105.9, "PBEsol": 105.74}, {"member": "SiCl4", "note": "2p3/2 of Si in Cl3Si, bonded to 3 Cl, and to O of the surface; its sort is unchecked against measurements", "r²SCAN": 108.03, "HSE06": 108.12, "PBEsol": 107.77}], "agreement": {"margin": 0.1, "all methods": {"on_each_member's_sign": {"agree": 2, "disagree": 0}, "on_each_pair's_order": {"agree": 1, "disagree": 0}}, "HSE06 against r²SCAN": {"on_each_member's_sign": {"agree": 2, "disagree": 0}, "on_each_pair's_order": {"agree": 1, "disagree": 0}, "mean_difference": 0.075, "mean_absolute_difference_as_percent_of_the_mean_size": 0.1, "mean_absolute_difference_in_changes_between_members_as_percent_of_their_mean_size": 1.4}, "PBEsol against r²SCAN": {"on_each_member's_sign": {"agree": 2, "disagree": 0}, "on_each_pair's_order": {"agree": 1, "disagree": 0}, "mean_difference": -0.18, "mean_absolute_difference_as_percent_of_the_mean_size": 0.2, "mean_absolute_difference_in_changes_between_members_as_percent_of_their_mean_size": 7.3}}}, {"quantity": "shift of the named atom's line from the free molecule's, in eV", "methods_and_checks": ["Plane-wave PAW DFT in VASP 6.6.1, as the difference of total energies with and without a core hole, corrected on a surface for the hole's periodic images. Each functional takes the same structure, which r²SCAN+rVV10 in our DFT code relaxed, mostly from a learned potential's proposal. Each element's binding energies are tied to one measured line, so the functionals' agreement on their size shows little, and it's their changes between members that test them. The runs have a frozen core, and on our test molecules r²SCAN's 2p shifts of Al, Si, P and S were on average 6 to 7% larger than all-electron PySCF's, by up to 0.6 eV, and some metals' were off by as large a share or more. A small shift whose initial- and final-state parts nearly cancel can be off by a larger one. A member with unlike atoms of an element gives the sort that its note names. Unless the quantity names an element, that atom can be of another element from one member to the next, as the one that binds comes first. Outside metals each face has its own zero, its vacuum level, so a change of binding energy between faces includes that of their potentials, and spectra wouldn't show it as it stands. Members can differ in their site and coverage, and their own records have the known errors."], "members": [{"member": "SiH3Cl", "note": "2p3/2 of Si in SiH3, bonded to 3 H, and to O of the surface; counted from free SiH3Cl's Si bonded to 3 H and Cl; its sort is unchecked against measurements", "r²SCAN": -2.21, "HSE06": -2.16, "PBEsol": -2.25}, {"member": "SiCl4", "note": "2p3/2 of Si in Cl3Si, bonded to 3 Cl, and to O of the surface; counted from free SiCl4's Si bonded to 4 Cl; its sort is unchecked against measurements", "r²SCAN": -2.17, "HSE06": -2.16, "PBEsol": -2.22}], "agreement": {"margin": 0.1, "all methods": {"on_each_member's_sign": {"agree": 2, "disagree": 0}, "on_each_pair's_order": {"agree": 0, "disagree": 0, "too_close_to_tell": 1}}, "HSE06 against r²SCAN": {"on_each_member's_sign": {"agree": 2, "disagree": 0}, "on_each_pair's_order": {"agree": 0, "disagree": 0, "too_close_to_tell": 1}, "mean_difference": 0.03, "mean_absolute_difference_as_percent_of_the_mean_size": 1.4, "mean_absolute_difference_in_changes_between_members_as_percent_of_their_mean_size": null}, "PBEsol against r²SCAN": {"on_each_member's_sign": {"agree": 2, "disagree": 0}, "on_each_pair's_order": {"agree": 0, "disagree": 0, "too_close_to_tell": 1}, "mean_difference": -0.045, "mean_absolute_difference_as_percent_of_the_mean_size": 2.1, "mean_absolute_difference_in_changes_between_members_as_percent_of_their_mean_size": null}}}, {"quantity": "Cl 2p3/2 binding energy from the clean face's vacuum level, in eV", "methods_and_checks": ["Plane-wave PAW DFT in VASP 6.6.1, as the difference of total energies with and without a core hole, corrected on a surface for the hole's periodic images. Each functional takes the same structure, which r²SCAN+rVV10 in our DFT code relaxed, mostly from a learned potential's proposal. Each element's binding energies are tied to one measured line, so the functionals' agreement on their size shows little, and it's their changes between members that test them. The runs have a frozen core, and on our test molecules r²SCAN's 2p shifts of Al, Si, P and S were on average 6 to 7% larger than all-electron PySCF's, by up to 0.6 eV, and some metals' were off by as large a share or more. A small shift whose initial- and final-state parts nearly cancel can be off by a larger one. A member with unlike atoms of an element gives the sort that its note names. Unless the quantity names an element, that atom can be of another element from one member to the next, as the one that binds comes first. Outside metals each face has its own zero, its vacuum level, so a change of binding energy between faces includes that of their potentials, and spectra wouldn't show it as it stands. Members can differ in their site and coverage, and their own records have the known errors."], "members": [{"member": "SiH3Cl", "note": "2p3/2 of Cl, bonded to Hf of the surface; its sort is unchecked against measurements", "r²SCAN": 202.79, "HSE06": 202.82, "PBEsol": 202.83}, {"member": "SiCl4", "note": "2p3/2 of Cl, bonded to Hf of the surface; its sort is unchecked against measurements", "r²SCAN": 202.2, "HSE06": 202.2, "PBEsol": 202.23}], "agreement": {"margin": 0.1, "all methods": {"on_each_member's_sign": {"agree": 2, "disagree": 0}, "on_each_pair's_order": {"agree": 1, "disagree": 0}}, "HSE06 against r²SCAN": {"on_each_member's_sign": {"agree": 2, "disagree": 0}, "on_each_pair's_order": {"agree": 1, "disagree": 0}, "mean_difference": 0.015, "mean_absolute_difference_as_percent_of_the_mean_size": 0.0, "mean_absolute_difference_in_changes_between_members_as_percent_of_their_mean_size": 5.1}, "PBEsol against r²SCAN": {"on_each_member's_sign": {"agree": 2, "disagree": 0}, "on_each_pair's_order": {"agree": 1, "disagree": 0}, "mean_difference": 0.035, "mean_absolute_difference_as_percent_of_the_mean_size": 0.0, "mean_absolute_difference_in_changes_between_members_as_percent_of_their_mean_size": 1.7}}}, {"quantity": "shift from the substrate's own line, of a surface atom that the species has changed, in eV", "methods_and_checks": ["Plane-wave PAW DFT in VASP 6.6.1, as the difference of total energies with and without a core hole, corrected on a surface for the hole's periodic images. Each functional takes the same structure, which r²SCAN+rVV10 in our DFT code relaxed, mostly from a learned potential's proposal. Each element's binding energies are tied to one measured line, so the functionals' agreement on their size shows little, and it's their changes between members that test them. The runs have a frozen core, and on our test molecules r²SCAN's 2p shifts of Al, Si, P and S were on average 6 to 7% larger than all-electron PySCF's, by up to 0.6 eV, and some metals' were off by as large a share or more. A small shift whose initial- and final-state parts nearly cancel can be off by a larger one. A member with unlike atoms of an element gives the sort that its note names. Unless the quantity names an element, that atom can be of another element from one member to the next, as the one that binds comes first. Outside metals each face has its own zero, its vacuum level, so a change of binding energy between faces includes that of their potentials, and spectra wouldn't show it as it stands. Members can differ in their site and coverage, and their own records have the known errors."], "members": [{"member": "SiH3Cl", "note": "4f7/2 of surface Hf bonded to 6 O, and to Cl of the species; its sort is unchecked against measurements", "r²SCAN": 0.89, "HSE06": 0.94, "PBEsol": 0.8}, {"member": "SiCl4", "note": "4f7/2 of surface Hf bonded to 6 O, and to Cl of the species; its sort is unchecked against measurements", "r²SCAN": 0.33, "HSE06": 0.35, "PBEsol": 0.3}], "agreement": {"margin": 0.1, "all methods": {"on_each_member's_sign": {"agree": 2, "disagree": 0}, "on_each_pair's_order": {"agree": 1, "disagree": 0}}, "HSE06 against r²SCAN": {"on_each_member's_sign": {"agree": 2, "disagree": 0}, "on_each_pair's_order": {"agree": 1, "disagree": 0}, "mean_difference": 0.035, "mean_absolute_difference_as_percent_of_the_mean_size": 5.7, "mean_absolute_difference_in_changes_between_members_as_percent_of_their_mean_size": 5.4}, "PBEsol against r²SCAN": {"on_each_member's_sign": {"agree": 2, "disagree": 0}, "on_each_pair's_order": {"agree": 1, "disagree": 0}, "mean_difference": -0.06, "mean_absolute_difference_as_percent_of_the_mean_size": 9.8, "mean_absolute_difference_in_changes_between_members_as_percent_of_their_mean_size": 10.7}}}]}